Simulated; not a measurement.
{"formula": "Sr2NiRh", "space_group": "R3m", "property": "magnetocrystalline anisotropy and orbital moments", "method": {"name": "r²SCAN with spin–orbit coupling, in the projected form, by second variation, summed by tetrahedra", "program": "dft", "known_error": "On 20 ferromagnetic metals in our tests, given their measured structures and orders, it had the measured easy direction for 16 and the anisotropy constant within a factor of two for 10, but another order can reverse its sign. r²SCAN has no unique form for spins that can tilt. On 60 random magnets with small cells, in the DFT code but with smearing, older PAW data and coarser k-meshes, the spin–orbit part in its multicollinear form, which we trust less, differed from the projected form's by a median of 21%, and had the other sign for 6. In the projected form, second variation came within 10% of self-consistent runs for 56 of the 58 of those that had both."}, "notes": ["In the calculated order, spins are parallel out to 7.22 Å, and opposed in all of the Ni–Rh pairs at 8.02 Å and in none of the Ni–Ni pairs at 8.33 Å. The real crystal's pattern can be another.", "The anisotropy is for 0 K, and includes the dipolar energy. We haven't tested the orbital moments against measurements."], "caution": "Some of these results are doubtful; see the notes after them.", "values": {"anisotropy_constant_MJ_per_m3": -0.045, "anisotropy_energy_meV_per_magnetic_atom": -0.017, "easy_plane_at_right_angles_to": "c", "direction_is_clear_of_the_k_point_error": true, "orbital_moments_μB": {"spins along c": {"Ni": 0.015, "Rh": 0.014}, "spins along a": {"Ni": 0.018, "Rh": 0.025}}}, "structure": {"cell": {"a": 4.166, "c": 24.036}, "sites": [["Sr", "3a", 0, 0, 0], ["Sr", "3a", 0, 0, 0.1645], ["Ni", "3a", 0, 0, 0.4154], ["Rh", "3a", 0, 0, 0.7491]], "relaxed_in": "r²SCAN+rVV10", "starting_structure": "a calculated one from the Alexandria database"}, "ground_state": {"method": "r²SCAN+rVV10", "program": "dft", "energy_above_hull_meV_per_atom": 0, "magnetic_order": "antiferromagnetic", "kind_of_order_is_decided_in_this_method": false}, "notes_on_the_results": {"notes": ["Spin–orbit coupling is added to the collinear state by second variation. In r²SCAN the spin moments within atomic spheres are Ni ±0.19, Rh ±0.12 μB. The magnetic atoms are taken to be those of Ni and Rh.", "The spins lie in the plane at right angles to c. Along c they cost 0.0169 meV per magnetic atom more, so K = −0.045 MJ/m³, to within about 0.018 from the k-points and how they are summed.", "In meV per magnetic atom, the energy along a less that along c is made of −0.0032 from spin–orbit coupling in second variation with smearing, −0.0133 from removing the smearing and −0.0004 from the dipolar fields between the atoms (without a sample's shape). Half the change in each element's spin–orbit energy is Sr +0.0019, Ni +0.0268, Rh −0.0327. That splits what two elements cause together equally between them, and would add up to the first part if second order were exact. The shares leave out what removing the smearing adds, so they are at best a rough guide to which element causes the anisotropy.", "Orbital moments are means over a site's atoms, projected on orthogonalised (Löwdin) atomic orbitals, in second variation, and positive where parallel to the atom's spin.", "The elements' parts nearly cancel, so second variation may be far off a self-consistent result.", "The dipolar part is summed over the spin density of the run without spin–orbit coupling. It leaves out each atom's field on itself, taking an atom to be all the points that lie nearest to it.", "In its projected form, r²SCAN sees the spin density only along the direction that is being tested, so a tilt of the spins away from that direction has no exchange field.", "The finest k-mesh has 1,568 points. The directions' energies are summed on it by tetrahedra, which have no smearing but converge more slowly with the k-mesh. The density, the spin and orbital moments and the elements' shares have a Gaussian smearing of 0.1 eV. The PAW data and the cutoff, of 528 eV, are the defaults of the DFT code.", "The remaining notes are on the crystal's structure and ground state.", "The magnetic order is undecided, since the lowest states are too close to rank with confidence. DFT often gives a metal weak moments that the real one lacks, so this one's may not be real."]}, "run_times": {"this_property": ["r²SCAN single point (8 atoms, 196 k-points, spin-polarised): 22 s on 4 vCPUs (Intel Xeon).", "NumPy and SciPy, dipolar sum over the spin density: 4 s on 4 vCPUs (Intel Xeon).", "r²SCAN single point with force-theorem magnetic anisotropy, continued from the converged state, 2 runs (8 atoms, 196 k-points, spin-polarised): 70 s and 4.1 min (1,568-point k-mesh for the non-self-consistent bands) on 4 vCPUs (Intel Xeon).", "Together these used 23 vCPU-minutes."]}}